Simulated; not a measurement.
{"formula": "PbCo2(HPO3)3", "space_group": "Cm", "property": "effective masses", "method": {"name": "r²SCAN+U without spin–orbit coupling or phonons, as the bare bands' conductivity masses, averaged over each edge's carriers at 300 K", "program": "The DFT code and BoltzTraP2 26.3.1"}, "notes": ["A carrier's mass is the harmonic mean over directions.", "The distance to the next band is the least at one k-point, among the states within 0.1 eV of the edge.", "Spin–orbit coupling on its heavy atoms can change the masses markedly.", "The moments are held in their order, which a real crystal may have lost at 300 K. Another order, even of nearly the same energy, can halve or double a heavy mass.", "Values are capped at 50 mₑ. A heavier mass is only rough, and the interpolation's noise can make it far too light.", "These masses can depend strongly on the U, and with the same U two codes differed by a quarter in one of our tests. Real carriers in such a crystal may hop as small polarons, which are left out.", "The remaining notes are on the crystal's structure and ground state.", "In our tests on oxides, the gap in r²SCAN with a U missed measured ones by 0.5 eV on average, and was about as often too wide as too narrow.", "r²SCAN+U can choose the wrong magnetic order, or give one to a crystal that really has none.", "With a U, an order of the d orbitals can distort a crystal far more than it really does."], "caution": "Some of these results are doubtful; see the notes after them.", "structure": {"cell": {"a": 9.234, "b": 5.329, "c": 9.027, "beta": 110.12}, "sites": [["Pb", "2a", 0, 0, 0], ["Co", "2a", 0.1275, 0, 0.3847], ["Co", "2a", 0.2406, 0, 0.7239], ["H", "2a", 0.4787, 0, 0.436], ["H", "2a", 0.5508, 0, 0.6505], ["H", "2a", 0.7778, 0, 0.3373], ["P", "2a", 0.4241, 0, 0.2713], ["P", "2a", 0.6064, 0, 0.8148], ["P", "2a", 0.8325, 0, 0.5021], ["O", "2a", 0.0087, 0, 0.5531], ["O", "2a", 0.2484, 0, 0.2227], ["O", "2a", 0.4686, 0, 0.8719], ["O", "4b", 0.205, 0.2645, 0.8712], ["O", "4b", 0.2681, 0.2604, 0.5511], ["O", "4b", 0.4892, 0.2399, 0.2245]], "relaxed_in": "r²SCAN+U (U = 2.3 eV on Co)", "starting_structure": "a measured one from the Crystallography Open Database"}, "values": {"electron_mass_mₑ": 24, "electron_masses_by_direction_mₑ": {"along b": 8.1, "at 10° from the normal to the bc plane": "over 50", "at 10° from c": "over 50"}, "electron_density_of_states_mass_mₑ": 13, "effective_density_of_conduction_states_at_300_K_per_cm3": 1.2e+21, "distance_to_the_next_conduction_band_of_its_spin_eV": 0.18, "hole_mass_mₑ": 15, "hole_masses_by_direction_mₑ": {"along b": 5.1, "at 15° from the normal to the ab plane": "over 50", "at 15° from a": "over 50"}, "hole_density_of_states_mass_mₑ": 11, "effective_density_of_valence_states_at_300_K_per_cm3": 8.9e+20, "distance_to_the_next_valence_band_of_its_spin_eV": 0.06}, "ground_state": {"method": "r²SCAN+U", "program": "dft", "energy_above_hull_meV_per_atom": 14, "magnetic_order": "antiferromagnetic"}, "notes_on_the_results": {"notes": ["Electrons: 8.10 mₑ along b, 830 at 10° from the normal to the bc plane and 1700 at 10° from c, with a harmonic mean of 23.9. Their density-of-states mass, with all bands and valleys, is 13.3 mₑ. At the edge's own wavevector, the next band of its spin lies 0.20 eV higher. Among the states within 0.1 eV of the edge, that vertical distance falls to about 0.18 eV.", "Holes: 5.14 mₑ along b, 220 at 15° from the normal to the ab plane and 580 at 15° from a, with a harmonic mean of 14.9. Their density-of-states mass, with all bands and valleys, is 10.8 mₑ. At the edge's own wavevector, the next band of its spin lies 0.21 eV lower. Among the states within 0.1 eV of the edge, that vertical distance falls to about 0.06 eV.", "HSE06 puts a band edge in another valley, so the masses may differ from these.", "The magnetic cell is twice as large as the crystal's primitive cell. That folds the bands, so the next band can be the same one, brought from another wavevector.", "The remaining notes are on the crystal's structure and ground state.", "The crystal's structure is within 0.1 Å of space group R3m.", "The crystal's relaxation began in space group R3m with 18 atoms in the primitive cell, and didn't keep that symmetry.", "The lowest calculated mixture of competing phases rests on the fitted energy of Co, with which that metal's compounds are usually off by 0.1 eV for each of its atoms, and seldom by over 0.3. Alloys and other metal-rich compounds of Co are left out in r²SCAN+U, and one of them might lower the mixture."], "on_the_method": {"known_error": "We have no test on magnets or on bands as narrow as its electrons' and holes', whose masses depend strongly on the functional and the U, and whose real carriers often hop as small polarons."}}, "run_times": {"this_property": ["r²SCAN+U single point with band energies, 4 runs (36 atoms, 96 k-points, spin-polarised): from 63 s (bands at 42 k-points) to 4.4 min (bands at 320 k-points) on 16 vCPUs (AMD EPYC), summing to 11 min.", "BoltzTraP2, band interpolation and Boltzmann transport (36 atoms, 12 bands, 98 irreducible k-points): 3 s on 4 vCPUs (Intel Xeon).", "Together these used 3.0 vCPU-hours."]}}